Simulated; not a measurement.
{"formula": "ScIrCuSi2", "space_group": "I-4m2", "property": "Mössbauer parameters", "of": {"nucleus": "193Ir"}, "method": {"name": "r²SCAN", "program": "dft", "known_error": "These runs use's own PAW data, which differ from the ground state's."}, "notes": ["Spin–orbit coupling is left out, which can move the gradients at and beside Ir. In our tests it moved some heavy elements' by next to nothing, and Bi's in Bi₂Se₃ by over half.", "The line was fitted to shifts from −2.26 to +0.26 mm/s, so one outside that range may be further off."], "values": {"sites": {"Ir": {"isomer_shift_mm_per_s": 0.32, "quadrupole_splitting_mm_per_s": -1.61, "Vzz_1e21_V_per_m2": -10.4, "asymmetry": 0, "Vzz_axis": "along c"}}}, "structure": {"cell": {"a": 3.897, "c": 9.95}, "sites": [["Sc", "2a", 0, 0, 0], ["Ir", "2c", 0, 0.5, 0.25], ["Cu", "2d", 0, 0.5, 0.75], ["Si", "4e", 0, 0, 0.3848]], "relaxed_in": "r²SCAN", "starting_structure": "a calculated one from the Open Quantum Materials Database"}, "ground_state": {"method": "r²SCAN", "program": "dft", "energy_above_hull_meV_per_atom": 64, "magnetic_order": "none"}, "notes_on_the_results": {"notes": ["The parameters are for atoms at rest. Velocities are for the γ ray of 73 keV. The splitting has the sign of eQVzz, for the ground level's tabulated quadrupole moment Q of +751 mb (Stone, IAEA, INDC(NDS)-0833, 2021).", "By Löwdin's projections in the DFT code, Ir's d orbitals hold 8.24 electrons, and dxy + dx²−y² − (dxz + dyz)/2 − dz² is −0.01, with z along the axis of Vzz. These counts move charge from anions to cations, so they compare only between sites with like neighbours, and to about 0.03 electron. A positive imbalance makes Vzz more positive, but uneven p orbitals, which aren't counted, often outweigh it.", "The isomer shift is against Ir metal, from the density at the nucleus by a straight line that is fitted to the measured shifts of 7 sites. So few sites make the known error itself unsure, and five of them are complex ions, which we calculated in salts of our own choice."]}, "run_times": {"this_property": ["r²SCAN single point with electric field gradients (5 atoms, 5,400 k-points): 60 s on 4 vCPUs (Intel Xeon).", "r²SCAN single point with electric field gradients on a coarser k-mesh as a check (5 atoms, 3,087 k-points): 21 s on 4 vCPUs (Intel Xeon).", "r²SCAN single point (5 atoms, 1,125 k-points): 14 s on 4 vCPUs (AMD EPYC).", "Together these used 6.3 vCPU-minutes."]}}